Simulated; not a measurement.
{"formula": "Zr4In5Ga2", "space_group": "P2/m", "property": "optical response and colour of a metal", "method": {"name": "r²SCAN", "program": "dft", "known_error": "In our tests on 21 metals, its reflectance near 633 nm missed the measured one by 4 percentage points in the median, but by 19 to 28 in copper, TiN and AuAl₂, and in an earlier test by 38 in VN."}, "notes": ["The spectrum is that of independent particles, without local fields or spin–orbit coupling. The free electrons' damping isn't calculated, but taken as 0.1 eV. The transitions between bands are smeared by 0.1 eV, and their lifetimes, which would smooth peaks and dips, are left out.", "A reflectance is a flat surface's at normal incidence, and the colour is that of its mirror reflection in daylight. They and ε are means over polarisations. The film is free-standing and has that mean ε, and the sunlight is AM1.5G. The sphere is far smaller than the wavelength, and a value for a range is a mean over photon energy.", "The lowest plasmon is taken as the first energy at which ε₁ rises through zero with an ε₂ under 2, or under 5 if that zero is sharp. The strongest peak of energy loss can lie far higher. Over 8 eV ε₁ often grazes zero, so the plasmon can be many eV wide, and another zero could have counted. Its energy hasn't been tested against measurement."], "values": {"unscreened_plasma_energy_of_free_electrons_eV": 2.44, "least_unscreened_plasma_energy_over_polarisations_eV": 1.68, "polarisation_of_plasmon_and_onset": "in the direction in which the crystal conducts best", "lowest_plasmon_eV": 14.34, "interband_onset_eV": null, "reflectance_percent": {"450 nm": 52, "550 nm": 53, "633 nm": 53, "650 nm": 53}, "permittivity_at_633_nm": {"ε1": 6.3, "ε2": 24}, "interband_ε2": {"0.5 eV": 32, "0.75 eV": 31, "1 eV": 39, "1.25 eV": 35, "1.5 eV": 30, "2 eV": 24, "3 eV": 18, "5 eV": 13}, "colour_CIELAB": {"L*": 78, "a*": 0, "b*": 1, "C*": 1}, "sunlight_absorbed_by_an_opaque_piece_percent": 45, "daylight_through_a_10_nm_film_percent": 19, "width_of_hyperbolic_range_eV": 0.0, "absorption_of_a_small_sphere_in_water_um2_per_um3": {"400 to 700 nm": 11, "700 to 1350 nm": 3.9}, "mean_interband_ε2_from_800_to_2500_nm": 34}, "structure": {"cell": {"a": 7.609, "b": 3.193, "c": 9.567, "beta": 94.46}, "sites": [["Zr", "2m", 0.2427, 0, 0.557], ["Zr", "2m", 0.3241, 0, 0.1289], ["In", "1b", 0, 0.5, 0], ["In", "2n", 0.0557, 0.5, 0.3103], ["In", "2n", 0.3219, 0.5, 0.8445], ["Ga", "2n", 0.4382, 0.5, 0.3691]], "relaxed_in": "r²SCAN", "starting_structure": "a calculated one from the Alexandria database"}, "ground_state": {"method": "r²SCAN", "program": "dft", "energy_above_hull_meV_per_atom": 61, "magnetic_order": "none"}, "notes_on_the_results": {"notes": ["The free electrons' plasma energy is 2.44 eV (3.1 along b, 2.3 at 30° from a and 1.7 at 26° from c). The plasmon is given for light polarised in the direction in which the crystal conducts best. That polarisation's ε₁ first rises through zero at 0.51 eV, but with an ε₂ of 39 that is too damped to count as a plasmon. The lowest zero that is sharp, or has little loss, is the plasmon at 14.34 eV.", "Up to 8 eV, the mean ε₂ of the transitions between bands has a local peak of 39 at 1.1 eV. For light polarised in the direction in which the crystal conducts best, the ε₂ of the transitions between bands is already over 1 at 0.3 eV, the lowest energy that is looked at, so no onset is given. A clear window, in which it stays under 1 just above the plasmon, is looked for only where the plasmon lies under 5 eV.", "At 633 nm, depending on the polarisation, the reflectance runs from 51 to 56%, a contrast of 4 points by the unrounded values.", "The absorption of a small sphere of it in water has no strong, clear peak between 0.5 and 5 eV, but rises to 43 μm² per μm³ by 5 eV. The sphere's plasmon needs ε₁ near −3.5 and a small ε₂.", "From 2.72 eV to 3.99 eV, ε₁ is negative for one polarisation and positive for another, and that is the widest of several such stretches. But to count as hyperbolic it has to be larger in size than ε₂ in both, and no such range is 0.05 eV wide. Within that stretch it comes nearest at 3.35 eV, where ε is −1.3 + 18i along b and 1.3 + 17i at 15° from c."]}, "run_times": {"this_property": ["r²SCAN single point with independent-particle optics (11 atoms, 270 k-points, 158 bands, k·p interpolation between the k-points): 54 s on 16 vCPUs (AMD EPYC)."]}}